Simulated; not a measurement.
{"series": "Core levels after adsorption of GaMe3 on amorphous HfO₂", "what_changes": "how the surface is ended", "about": "These values are gathered from the members' own records, and the series may have further members that aren't given here. A pair of members is compared in the methods that have both. The methods disagree on it if two put it in opposite orders, each by more than any stated margin, and it's otherwise too close to tell if one is within that margin. Signs are counted likewise. A percentage is null where the mean size is within the margin. Agreement between methods doesn't show that they're right.", "quantities": [{"quantity": "Ga 2p3/2 binding energy from the clean face's vacuum level, in eV", "methods_and_checks": ["Plane-wave PAW DFT in VASP 6.6.1, as the difference of total energies with and without a core hole, corrected on a surface for the hole's periodic images. Each functional takes the same structure, which r²SCAN+rVV10 in our DFT code relaxed, mostly from a learned potential's proposal. Each element's binding energies are tied to one measured line, so the functionals' agreement on their size shows little, and it's their changes between members that test them. The runs have a frozen core, and on our test molecules r²SCAN's 2p shifts of Al, Si, P and S were on average 6 to 7% larger than all-electron PySCF's, by up to 0.6 eV, and some metals' were off by as large a share or more. A small shift whose initial- and final-state parts nearly cancel can be off by a larger one. A member with unlike atoms of an element gives the sort that its note names. Unless the quantity names an element, that atom can be of another element from one member to the next, as the one that binds comes first. Outside metals each face has its own zero, its vacuum level, so a change of binding energy between faces includes that of their potentials, and spectra wouldn't show it as it stands. Members can differ in their site and coverage, and their own records have the known errors."], "members": [{"member": "amorphous HfO₂ with 6.7 F per nm²", "note": "2p3/2 of Ga in GaMe3, bonded to 3 C, and to O of the surface; its sort is unchecked against measurements", "r²SCAN": 1122.38, "HSE06": 1122.4, "PBEsol": 1122.23}, {"member": "amorphous HfO₂ with 6.7 OH per nm²", "note": "2p3/2 of Ga in GaMe3, bonded to 3 C, and to O of the surface; its sort is unchecked against measurements", "r²SCAN": 1120.47, "HSE06": 1120.49, "PBEsol": 1120.36}], "agreement": {"margin": 0.1, "all methods": {"on_each_member's_sign": {"agree": 2, "disagree": 0}, "on_each_pair's_order": {"agree": 1, "disagree": 0}}, "HSE06 against r²SCAN": {"on_each_member's_sign": {"agree": 2, "disagree": 0}, "on_each_pair's_order": {"agree": 1, "disagree": 0}, "mean_difference": 0.02, "mean_absolute_difference_as_percent_of_the_mean_size": 0.0, "mean_absolute_difference_in_changes_between_members_as_percent_of_their_mean_size": 0.0}, "PBEsol against r²SCAN": {"on_each_member's_sign": {"agree": 2, "disagree": 0}, "on_each_pair's_order": {"agree": 1, "disagree": 0}, "mean_difference": -0.13, "mean_absolute_difference_as_percent_of_the_mean_size": 0.0, "mean_absolute_difference_in_changes_between_members_as_percent_of_their_mean_size": 2.1}}}, {"quantity": "shift from free GaMe3's Ga bonded to 3 C, in eV", "methods_and_checks": ["Plane-wave PAW DFT in VASP 6.6.1, as the difference of total energies with and without a core hole, corrected on a surface for the hole's periodic images. Each functional takes the same structure, which r²SCAN+rVV10 in our DFT code relaxed, mostly from a learned potential's proposal. Each element's binding energies are tied to one measured line, so the functionals' agreement on their size shows little, and it's their changes between members that test them. The runs have a frozen core, and on our test molecules r²SCAN's 2p shifts of Al, Si, P and S were on average 6 to 7% larger than all-electron PySCF's, by up to 0.6 eV, and some metals' were off by as large a share or more. A small shift whose initial- and final-state parts nearly cancel can be off by a larger one. A member with unlike atoms of an element gives the sort that its note names. Unless the quantity names an element, that atom can be of another element from one member to the next, as the one that binds comes first. Outside metals each face has its own zero, its vacuum level, so a change of binding energy between faces includes that of their potentials, and spectra wouldn't show it as it stands. Members can differ in their site and coverage, and their own records have the known errors."], "members": [{"member": "amorphous HfO₂ with 6.7 F per nm²", "note": "2p3/2 of Ga in GaMe3, bonded to 3 C, and to O of the surface; counted from free GaMe3's Ga bonded to 3 C; its sort is unchecked against measurements", "r²SCAN": -0.78, "HSE06": -0.75, "PBEsol": -0.85}, {"member": "amorphous HfO₂ with 6.7 OH per nm²", "note": "2p3/2 of Ga in GaMe3, bonded to 3 C, and to O of the surface; counted from free GaMe3's Ga bonded to 3 C; its sort is unchecked against measurements", "r²SCAN": -2.69, "HSE06": -2.67, "PBEsol": -2.72}], "agreement": {"margin": 0.1, "all methods": {"on_each_member's_sign": {"agree": 2, "disagree": 0}, "on_each_pair's_order": {"agree": 1, "disagree": 0}}, "HSE06 against r²SCAN": {"on_each_member's_sign": {"agree": 2, "disagree": 0}, "on_each_pair's_order": {"agree": 1, "disagree": 0}, "mean_difference": 0.025, "mean_absolute_difference_as_percent_of_the_mean_size": 1.4, "mean_absolute_difference_in_changes_between_members_as_percent_of_their_mean_size": 0.5}, "PBEsol against r²SCAN": {"on_each_member's_sign": {"agree": 2, "disagree": 0}, "on_each_pair's_order": {"agree": 1, "disagree": 0}, "mean_difference": -0.05, "mean_absolute_difference_as_percent_of_the_mean_size": 2.9, "mean_absolute_difference_in_changes_between_members_as_percent_of_their_mean_size": 2.1}}}, {"quantity": "C 1s binding energy from the clean face's vacuum level, in eV", "methods_and_checks": ["Plane-wave PAW DFT in VASP 6.6.1, as the difference of total energies with and without a core hole, corrected on a surface for the hole's periodic images. Each functional takes the same structure, which r²SCAN+rVV10 in our DFT code relaxed, mostly from a learned potential's proposal. Each element's binding energies are tied to one measured line, so the functionals' agreement on their size shows little, and it's their changes between members that test them. The runs have a frozen core, and on our test molecules r²SCAN's 2p shifts of Al, Si, P and S were on average 6 to 7% larger than all-electron PySCF's, by up to 0.6 eV, and some metals' were off by as large a share or more. A small shift whose initial- and final-state parts nearly cancel can be off by a larger one. A member with unlike atoms of an element gives the sort that its note names. Unless the quantity names an element, that atom can be of another element from one member to the next, as the one that binds comes first. Outside metals each face has its own zero, its vacuum level, so a change of binding energy between faces includes that of their potentials, and spectra wouldn't show it as it stands. Members can differ in their site and coverage, and their own records have the known errors."], "members": [{"member": "amorphous HfO₂ with 6.7 F per nm²", "note": "1s of C in GaMe3, bonded to 3 H and Ga, and to Hf of the surface; its sort is unchecked against measurements", "r²SCAN": 289.37, "HSE06": 289.44, "PBEsol": 289.4}, {"member": "amorphous HfO₂ with 6.7 OH per nm²", "note": "1s of C in GaMe3, bonded to 3 H and Ga; its sort is unchecked against measurements", "r²SCAN": 287.47, "HSE06": 287.5, "PBEsol": 287.52}], "agreement": {"margin": 0.1, "all methods": {"on_each_member's_sign": {"agree": 2, "disagree": 0}, "on_each_pair's_order": {"agree": 1, "disagree": 0}}, "HSE06 against r²SCAN": {"on_each_member's_sign": {"agree": 2, "disagree": 0}, "on_each_pair's_order": {"agree": 1, "disagree": 0}, "mean_difference": 0.05, "mean_absolute_difference_as_percent_of_the_mean_size": 0.0, "mean_absolute_difference_in_changes_between_members_as_percent_of_their_mean_size": 2.1}, "PBEsol against r²SCAN": {"on_each_member's_sign": {"agree": 2, "disagree": 0}, "on_each_pair's_order": {"agree": 1, "disagree": 0}, "mean_difference": 0.04, "mean_absolute_difference_as_percent_of_the_mean_size": 0.0, "mean_absolute_difference_in_changes_between_members_as_percent_of_their_mean_size": 1.1}}}, {"quantity": "shift from free GaMe3's C bonded to 3 H and Ga, in eV", "methods_and_checks": ["Plane-wave PAW DFT in VASP 6.6.1, as the difference of total energies with and without a core hole, corrected on a surface for the hole's periodic images. Each functional takes the same structure, which r²SCAN+rVV10 in our DFT code relaxed, mostly from a learned potential's proposal. Each element's binding energies are tied to one measured line, so the functionals' agreement on their size shows little, and it's their changes between members that test them. The runs have a frozen core, and on our test molecules r²SCAN's 2p shifts of Al, Si, P and S were on average 6 to 7% larger than all-electron PySCF's, by up to 0.6 eV, and some metals' were off by as large a share or more. A small shift whose initial- and final-state parts nearly cancel can be off by a larger one. A member with unlike atoms of an element gives the sort that its note names. Unless the quantity names an element, that atom can be of another element from one member to the next, as the one that binds comes first. Outside metals each face has its own zero, its vacuum level, so a change of binding energy between faces includes that of their potentials, and spectra wouldn't show it as it stands. Members can differ in their site and coverage, and their own records have the known errors."], "members": [{"member": "amorphous HfO₂ with 6.7 F per nm²", "note": "1s of C in GaMe3, bonded to 3 H and Ga, and to Hf of the surface; counted from free GaMe3's C bonded to 3 H and Ga; its sort is unchecked against measurements", "r²SCAN": -0.2, "HSE06": -0.16, "PBEsol": -0.27}, {"member": "amorphous HfO₂ with 6.7 OH per nm²", "note": "1s of C in GaMe3, bonded to 3 H and Ga; counted from free GaMe3's C bonded to 3 H and Ga; its sort is unchecked against measurements", "r²SCAN": -2.11, "HSE06": -2.1, "PBEsol": -2.15}], "agreement": {"margin": 0.1, "all methods": {"on_each_member's_sign": {"agree": 2, "disagree": 0}, "on_each_pair's_order": {"agree": 1, "disagree": 0}}, "HSE06 against r²SCAN": {"on_each_member's_sign": {"agree": 2, "disagree": 0}, "on_each_pair's_order": {"agree": 1, "disagree": 0}, "mean_difference": 0.025, "mean_absolute_difference_as_percent_of_the_mean_size": 2.2, "mean_absolute_difference_in_changes_between_members_as_percent_of_their_mean_size": 1.6}, "PBEsol against r²SCAN": {"on_each_member's_sign": {"agree": 2, "disagree": 0}, "on_each_pair's_order": {"agree": 1, "disagree": 0}, "mean_difference": -0.055, "mean_absolute_difference_as_percent_of_the_mean_size": 4.8, "mean_absolute_difference_in_changes_between_members_as_percent_of_their_mean_size": 1.6}}}, {"quantity": "shift from the substrate's own line, of a surface atom that the species has changed, in eV", "methods_and_checks": ["Plane-wave PAW DFT in VASP 6.6.1, as the difference of total energies with and without a core hole, corrected on a surface for the hole's periodic images. Each functional takes the same structure, which r²SCAN+rVV10 in our DFT code relaxed, mostly from a learned potential's proposal. Each element's binding energies are tied to one measured line, so the functionals' agreement on their size shows little, and it's their changes between members that test them. The runs have a frozen core, and on our test molecules r²SCAN's 2p shifts of Al, Si, P and S were on average 6 to 7% larger than all-electron PySCF's, by up to 0.6 eV, and some metals' were off by as large a share or more. A small shift whose initial- and final-state parts nearly cancel can be off by a larger one. A member with unlike atoms of an element gives the sort that its note names. Unless the quantity names an element, that atom can be of another element from one member to the next, as the one that binds comes first. Outside metals each face has its own zero, its vacuum level, so a change of binding energy between faces includes that of their potentials, and spectra wouldn't show it as it stands. Members can differ in their site and coverage, and their own records have the known errors."], "members": [{"member": "amorphous HfO₂ with 6.7 F per nm²", "note": "4f7/2 of surface Hf bonded to 5 O and F, and to C of the species; its sort is unchecked against measurements", "r²SCAN": 0.78, "HSE06": 0.82, "PBEsol": 0.7}, {"member": "amorphous HfO₂ with 6.7 OH per nm²", "note": "1s of surface O bonded to H and Hf, and to Ga of the species; its sort is unchecked against measurements", "r²SCAN": 1.22, "HSE06": 1.2, "PBEsol": 1.06}], "agreement": {"margin": 0.1, "all methods": {"on_each_member's_sign": {"agree": 2, "disagree": 0}, "on_each_pair's_order": {"agree": 1, "disagree": 0}}, "HSE06 against r²SCAN": {"on_each_member's_sign": {"agree": 2, "disagree": 0}, "on_each_pair's_order": {"agree": 1, "disagree": 0}, "mean_difference": 0.01, "mean_absolute_difference_as_percent_of_the_mean_size": 3.0, "mean_absolute_difference_in_changes_between_members_as_percent_of_their_mean_size": 13.6}, "PBEsol against r²SCAN": {"on_each_member's_sign": {"agree": 2, "disagree": 0}, "on_each_pair's_order": {"agree": 1, "disagree": 0}, "mean_difference": -0.12, "mean_absolute_difference_as_percent_of_the_mean_size": 12.0, "mean_absolute_difference_in_changes_between_members_as_percent_of_their_mean_size": 18.2}}}]}